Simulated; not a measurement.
{"formula": "Mo2CoPt", "space_group": "Pmmm", "property": "relaxed structure and formation energy", "method": {"name": "r²SCAN", "program": "dft", "known_error": "On magnetic metals in our tests, it missed measured formation enthalpies by 0.08 eV per atom and volumes by 2% on average. Its competing phases and elements may have used any of our builds. Put on one zero, their energies agreed within 0.13 meV per atom in nine of ten, but about one magnetic run in fifty ended in another state."}, "notes": ["A learned potential took the relaxation's first steps, and DFT finished it. No distortion of lower symmetry was looked for, except any that an order of spins or orbitals brings, so the crystal may be unstable against one.", "The values with spin–orbit coupling rest on a further run, with no atom moved and the spins started along c. All the others leave it out.", "The hull is built from a list of measured and predicted phases of these elements, in the same method. Most of those were relaxed by a learned potential and then loosely by DFT, which in a few left the potential's cell as it was.", "In our tests the cohesive energies of 22 transition metals missed by 0.4 eV per atom on average, and a compound carries its elements' errors in proportion.", "The states at the Fermi level are averaged over about 0.1 eV.", "The formation energy is relative to bcc Mo, ferromagnetic fcc Co (lower in r²SCAN than its usual form) and fcc Pt.", "Our list of phases has no other structure of this formula, so none was compared.", "r²SCAN puts the magnetic metals Cr, Fe and Co too low in energy beside many of their compounds, so one that has been made can seem unstable, most of all where that element is among its competing phases. In our tests, the formation energies of CoSb, Co₂P, Zr₂Co, HfCo₂, FeGe, FeSi and Cr₃Si lay about 0.1 to 0.2 eV per atom above measured ones, but those of Pt's alloys with Cr or Fe (CrPt₃, FePt, FePt₃ and Fe₃Pt) lay about as far below.", "r²SCAN can give a metal moments that are too large, or that the real one lacks, and can choose the wrong order."], "values": {"formation_energy_eV_per_atom": -0.109, "energy_above_hull_meV_per_atom": 65, "cohesive_energy_eV_per_atom": 5.53, "band_gap_eV": 0.0, "states_at_fermi_level_per_eV_per_atom": 0.47, "unenhanced_sommerfeld_coefficient_mJ_per_K2_per_mol_of_atoms": 1.11, "density_g_per_cm3": 13.01, "volume_Å3_per_atom": 14.23, "magnetic_order": "antiferromagnetic", "kind_of_order_is_decided_in_this_method": true, "net_moment_μB_per_formula_unit": 0.0, "formation_energy_with_spin_orbit_eV_per_atom": -0.109, "band_gap_with_spin_orbit_eV": 0.0, "states_at_fermi_level_with_spin_orbit_per_eV_per_atom": 0.48, "dimensions_of_bonding": 3, "is_polar": false, "nearest_neighbours_Å": {"Mo–Mo": 2.5, "Mo–Co": 2.68, "Pt–Pt": 2.7}, "neighbours": {"Mo": "4 Mo (1 at 2.50, 2 at 2.70 and 1 at 2.92 Å), 4 Co at 2.68 Å and 4 Pt at 2.78 Å [cuboctahedron]", "Co": "8 Mo at 2.68 Å, 2 Co at 2.70 Å and 2 Pt at 2.71 Å [cuboctahedron]", "Pt": "2 Pt at 2.70 Å, 2 Co at 2.71 Å and 8 Mo at 2.78 Å [cuboctahedron]"}, "lowest_mixture_of_other_formulas": [{"formula": "MoPt", "space_group": "Pmma", "share_of_atoms": 0.5, "formation_energy_eV_per_atom": -0.348, "structure_is_from": "the Materials Project"}, {"formula": "Co", "share_of_atoms": 0.25}, {"formula": "Mo", "share_of_atoms": 0.25}], "energy_above_that_mixture_meV_per_atom": 65}, "structure": {"cell": {"a": 2.698, "b": 3.892, "c": 5.423}, "sites": [["Mo", "2q", 0, 0, 0.2303], ["Co", "1f", 0.5, 0.5, 0], ["Pt", "1h", 0.5, 0.5, 0.5]], "relaxed_in": "r²SCAN", "before_relaxation": {"source": "a calculated one from the Alexandria database", "space_group": "Pmmm", "cell": {"a": 2.709, "b": 3.9, "c": 5.433}, "sites": [["Mo", "2q", 0, 0, 0.2319], ["Co", "1f", 0.5, 0.5, 0], ["Pt", "1h", 0.5, 0.5, 0.5]]}}, "run_times": {"relaxation_and_ground_state": ["The learned potential PET-OMat, first guess at the structure, which DFT may not use (4 atoms): 9 s on 4 vCPUs (AMD EPYC).", "r²SCAN single point, 15 runs: from 4 s (4 atoms, 144 k-points, spin-polarised) to 54 s (8 atoms, 280 k-points, spin-polarised, light settings) on 4 vCPUs, summing to 5.2 min.", "r²SCAN single point, 3 runs (spin-polarised): from 12 s (16 atoms, 140 k-points, light settings) to 25 s (16 atoms, 192 k-points, light settings) on 16 vCPUs (Intel Xeon), summing to 59 s.", "r²SCAN relaxation, 4 runs (spin-polarised): from 14 s (4 atoms, 630 k-points, 6 steps) to 34 s (4 atoms, 3,672 k-points, 6 steps) on 16 vCPUs (Intel Xeon), summing to 92 s.", "r²SCAN single point with band energies (8 atoms, 880 k-points, bands at 314 k-points, spin-polarised): 18 s on 16 vCPUs (AMD EPYC).", "r²SCAN single point with density of states (8 atoms, 216 k-points, 1,728-point k-mesh for the density of states, spin-polarised): 22 s on 16 vCPUs (Intel Xeon).", "r²SCAN+SOC single point with density of states (8 atoms, 216 k-points, 1,728-point k-mesh for the density of states): 64 s on 16 vCPUs (Intel Xeon).", "Together these used 89 vCPU-minutes."]}}